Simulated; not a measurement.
{"formula": "MgSiN2", "space_group": "Pna2_1", "property": "second-order optical susceptibility", "method": {"name": "r²SCAN perturbation theory to third order, for the electrons at low frequency with the ions held", "program": "The DFT code for the response and 0.2.0 for the crystal's structure, with our own scripts for the figures over directions", "known_error": "In our tests on 17 crystals with gaps over 1.5 eV in r²SCAN, a main entry was typically 15% from the one measured with infrared light and at worst 3 times it, in NaNO₂, and small entries were far rougher."}, "notes": ["The response has local fields but no excitons, and keeps r²SCAN's own gap, which is about 4.8 eV on its k-mesh, though a mesh can miss the band edges.", "d is half of χ⁽²⁾, in Voigt's notation with x, y and z along a, b and c. Symmetry, and Kleinman's at low frequency, gives the entries that aren't listed, and all change sign in the inverted crystal.", "A powder's d is Kurtz and Perry's root mean square over orientations, which ignores phase matching. The largest d is a size, without its sign.", "Miller's ratio is the powder's d over the cube of the mean linear susceptibility.", "The remaining notes are on the crystal's structure and ground state.", "The gap in r²SCAN is typically 20 to 30% too narrow, by our tests."], "caution": "The crystal's structure or ground state is in some doubt; see the notes after the results.", "structure": {"cell": {"a": 5.271, "b": 6.454, "c": 4.985}, "sites": [["Mg", "4a", 0.0846, 0.1228, 0], ["Si", "4a", 0.0701, 0.6255, 0.0124], ["N", "4a", 0.0484, 0.5953, 0.3594], ["N", "4a", 0.1094, 0.1557, 0.423]], "relaxed_in": "r²SCAN", "starting_structure": "a calculated one from the Materials Project"}, "values": {"powder_d_pm_per_V": 1.0, "largest_d_with_pump_and_harmonic_polarised_alike_pm_per_V": 1.56, "light_polarised_for_that_d": "at θ = 47° from z and φ = 90° from x", "d_pm_per_V": {"d32": -1.15, "d33": -0.94, "d31": -0.38}, "refractive_indices_for_light_polarised": {"along a": 2.023, "along b": 2.006, "along c": 2.036}, "miller_ratio_pm_per_V": 0.034}, "ground_state": {"method": "r²SCAN", "program": "dft", "energy_above_hull_meV_per_atom": 0, "magnetic_order": "none"}, "notes_on_the_results": {"notes": ["The structure was relaxed with older ones.", "The remaining notes are on the crystal's structure and ground state.", "Learned potentials relaxed some other structures of this formula and put them higher, and DFT didn't calculate them, so one may still be lower."]}, "run_times": {"this_property": ["r²SCAN DFPT Raman tensors and χ⁽²⁾ with their ground state (16 atoms, 36 k-points, further k-points of its own for the field's response): 51 s on 16 vCPUs (Intel Xeon)."]}}